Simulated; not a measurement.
{"formula": "Y5Ru2Bi", "space_group": "I4/mcm", "property": "optical response and colour of a metal", "method": {"name": "r²SCAN", "program": "dft", "known_error": "In our tests on 21 metals, its reflectance near 633 nm missed the measured one by 4 percentage points in the median, but by 19 to 28 in copper, TiN and AuAl₂, and in an earlier test by 38 in VN."}, "notes": ["The spectrum is that of independent particles, without local fields or spin–orbit coupling. The free electrons' damping isn't calculated, but taken as 0.1 eV. The transitions between bands are smeared by 0.1 eV, and their lifetimes, which would smooth peaks and dips, are left out.", "A reflectance is a flat surface's at normal incidence, and the colour is that of its mirror reflection in daylight. They and ε are means over polarisations. The film is free-standing and has that mean ε, and the sunlight is AM1.5G. The sphere is far smaller than the wavelength, and a value for a range is a mean over photon energy.", "The lowest plasmon is taken as the first energy at which ε₁ rises through zero with an ε₂ under 2, or under 5 if that zero is sharp. The strongest peak of energy loss can lie far higher. Over 8 eV ε₁ often grazes zero, so the plasmon can be many eV wide, and another zero could have counted. Its energy hasn't been tested against measurement."], "structure": {"cell": {"a": 7.746, "c": 13.765}, "sites": [["Y", "4c", 0, 0, 0], ["Y", "16l", 0.1562, 0.6562, 0.1316], ["Ru", "8h", 0.3595, 0.8595, 0], ["Bi", "4a", 0, 0, 0.25]], "relaxed_in": "r²SCAN", "starting_structure": "a calculated one from the Alexandria database"}, "values": {"unscreened_plasma_energy_of_free_electrons_eV": 2.43, "least_unscreened_plasma_energy_over_polarisations_eV": 2.32, "polarisation_of_plasmon_and_onset": "along c", "lowest_plasmon_eV": 12.17, "interband_onset_eV": null, "reflectance_percent": {"450 nm": 49, "550 nm": 51, "633 nm": 53, "650 nm": 53}, "permittivity_at_633_nm": {"ε1": 1.3, "ε2": 20}, "interband_ε2": {"0.5 eV": 60, "0.75 eV": 42, "1 eV": 28, "1.25 eV": 26, "1.5 eV": 24, "2 eV": 20, "3 eV": 14, "5 eV": 7.3}, "colour_CIELAB": {"L*": 77, "a*": 1, "b*": 3, "C*": 3}, "sunlight_absorbed_by_an_opaque_piece_percent": 45, "daylight_through_a_10_nm_film_percent": 25, "width_of_hyperbolic_range_eV": 0.0, "absorption_of_a_small_sphere_in_water_um2_per_um3": {"400 to 700 nm": 15, "700 to 1350 nm": 5.5}, "mean_interband_ε2_from_800_to_2500_nm": 34}, "ground_state": {"method": "r²SCAN", "program": "dft", "energy_above_hull_meV_per_atom": 23, "magnetic_order": "none"}, "notes_on_the_results": {"notes": ["The free electrons' plasma energy is 2.43 eV (2.3 across c and 2.6 along c). The plasmon is given for light polarised along c, where the crystal conducts best. That polarisation's ε₁ first rises through zero at 1.16 eV, but with an ε₂ of 23 that is too damped to count as a plasmon. The lowest zero that is sharp, or has little loss, is the plasmon at 12.17 eV.", "For light polarised along c, the ε₂ of the transitions between bands is already over 1 at 0.3 eV, the lowest energy that is looked at, so no onset is given. A clear window, in which it stays under 1 just above the plasmon, is looked for only where the plasmon lies under 5 eV.", "At 633 nm, by axis, ε is −0.49 + 20i across c and 4.8 + 19i along c. Depending on the polarisation, it reflects 54% across c and 49% along c, a contrast of 5 points.", "The absorption of a small sphere of it in water has no strong, clear peak between 0.5 and 5 eV, but rises to 74 μm² per μm³ by 5 eV. The sphere's plasmon needs ε₁ near −3.5 and a small ε₂.", "From 1.72 eV to 2.55 eV, ε₁ is negative for one polarisation and positive for another, and that is the widest of several such stretches. But to count as hyperbolic it has to be larger in size than ε₂ in both, and no such range is 0.05 eV wide. Within that stretch it comes nearest at 2.20 eV, where ε is −2.9 + 17i across c and 4.7 + 18i along c."]}, "run_times": {"this_property": ["r²SCAN single point with independent-particle optics (16 atoms, 144 k-points, 36-point k-mesh for the optics, 288 bands, k·p interpolation between the k-points): 2.5 min on 4 vCPUs (AMD EPYC)."]}}